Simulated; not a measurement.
{"formula": "TlTiO(PO4)", "space_group": "Pna2_1", "property": "the electronic and static permittivities, Born charges and optical vibrations at Γ", "method": {"name": "the dielectric response, starting from the crystal as relaxed in HSEsol", "program": "our DFT code", "run_in": "HSEsol", "by_quantity": ["birefringence: HSEsol, of the electrons alone, at long wavelengths; in size", "refractive index: HSEsol, of the electrons alone, at long wavelengths"], "in_general": "Perturbation theory gives the electronic permittivity and, except in most magnets, the Born charges. Where it can't take the ground state's functional, another stands in. Harmonic vibrations give the ions' part. Against measurements, r²SCAN's electronic permittivity was typically 5% off (HSE06's 2%), at worst 31% high or 66% low, and the top frequency 3%. Across 120 crystals, r²SCAN's static permittivity was typically 4% off below 20, and 21% above. Our DFT code gives the electrons' response and force constants. A repeat uses VASP. Our own scripts take slopes where runs give only forces or Berry phases, impose symmetry and sum rules, find the modes, and apply Gonze and Lee's formulas.", "caveats": ["Our DFT code calculated the response to a field and the vibrations at Γ by perturbation theory in HSEsol, for the relaxed crystal. The force constants come from a coarser k-mesh than usual, and are corrected by the change that r²SCAN shows between the two. The field's k-mesh was a little too coarse. So the response is corrected by two thirds of the change that r²SCAN shows from that mesh to a converged one, since HSE06's electronic permittivity changed by about that share in our tests.", "Those differ slightly, which adds to the error of any difference between the runs, and can by itself fail a check."]}, "structure": {"cell": {"a": 12.85, "b": 6.445, "c": 10.485}, "sites": [["Tl", "4a", 0.1026, 0.1904, 0], ["Tl", "4a", 0.1179, 0.7885, 0.2442], ["Ti", "4a", 0.13, 0.5007, 0.5672], ["Ti", "4a", 0.2451, 0.765, 0.8182], ["P", "4a", 0.0015, 0.3382, 0.312], ["P", "4a", 0.1815, 0.0053, 0.5599], ["O", "4a", 0.0127, 0.5389, 0.6874], ["O", "4a", 0.0144, 0.4869, 0.4238], ["O", "4a", 0.0941, 0.8013, 0.833], ["O", "4a", 0.1002, 0.2067, 0.2952], ["O", "4a", 0.1148, 0.1965, 0.5862], ["O", "4a", 0.1155, 0.814, 0.5304], ["O", "4a", 0.2229, 0.4635, 0.431], ["O", "4a", 0.2223, 0.5519, 0.6853], ["O", "4a", 0.2486, 0.4628, 0.1758], ["O", "4a", 0.246, 0.5452, 0.9455]], "relaxed_in": "HSEsol", "starting_structure": "a measured one from the Crystallography Open Database"}, "values": {"electronic_permittivity": 3.96, "static_permittivity": 22.9, "refractive_index": 1.99, "birefringence": 0.066, "lowest_optical_vibration_at_Γ_in_cm⁻¹": 28, "highest_vibration_at_Γ_without_the_longitudinal_shift_in_cm⁻¹": 1139, "highest_vibration_at_Γ_with_the_longitudinal_shift_in_cm⁻¹": 1147}, "notes_on_the_results": {"notes": ["Our DFT code calculated the response to a field and the vibrations at Γ by perturbation theory in HSEsol, for the relaxed crystal. The force constants come from a coarser k-mesh than usual, and are corrected by the change that r²SCAN shows between the two. The field's k-mesh was a little too coarse. So the response is corrected by two thirds of the change that r²SCAN shows from that mesh to a converged one, since HSE06's electronic permittivity changed by about that share in our tests. Uncorrected, its mean is 3.92.", "Electronic permittivity ε∞, with the ions held: 3.83 along a, 3.96 along b and 4.09 along c, with a mean of 3.96. Well below the gap and above the vibrations, the mean gives a refractive index of 1.990, and the birefringence is 0.066.", "Born charges in e, as means over directions, with their range over an element's sites: Tl +1.85, Ti +5.63 to +5.95, P +4.19 to +4.33, O −2.91 to −2.09.", "Static permittivity, with the ions free and the cell held: 17.1 along a, 20.7 along b and 31.0 along c, with a mean of 22.9. Of the 18.9 that the ions add to the mean, 1.79 comes from the vibration at 185 cm⁻¹ (kinetic energy 50% O and 43% Ti) and 1.59 from that at 70 cm⁻¹ (51% Tl, 27% O and 13% Ti). The lowest vibration that adds 0.1 or more is at 30 cm⁻¹ (89% Tl), and adds 0.77. The polar vibrations' mean frequency, weighted by what each adds and taken over inverse squares, is 80 cm⁻¹.", "Optical vibrations at Γ, without the longitudinal shift, run from 28 to 1139 cm⁻¹, and number 189. The lowest one's kinetic energy is 98% Tl, and the highest one's 64% O and 34% P. With the field that a long polar wave brings, the highest frequency in any direction is 1147 cm⁻¹."]}, "run_times": {"this_calculation": ["Our DFT code, HSEsol DFPT Γ-point phonons with their ground state (64 atoms, 4 k-points): 2.8 h on 32 vCPUs (AMD EPYC).", "Our DFT code, r²SCAN DFPT Γ-point phonons with their ground state, 2 runs (64 atoms): 3.0 min (4 k-points) and 16 min (12 k-points) on 16 vCPUs (Intel Xeon).", "Our DFT code, HSEsol single point (64 atoms, 4 k-points): 7.8 min on 16 vCPUs (Intel Xeon).", "Our DFT code, HSEsol DFPT permittivity and Born charges with their ground state (64 atoms, 4 k-points): 22 min on 32 vCPUs (AMD EPYC).", "Our DFT code, r²SCAN DFPT permittivity and Born charges with their ground state (64 atoms, 4 k-points): 3.9 min on 16 vCPUs (AMD EPYC).", "Our DFT code, r²SCAN DFPT permittivity and Born charges with their ground state (64 atoms, 12 k-points, further k-points of its own for the field's response): 1.8 min on 16 vCPUs (Intel Xeon).", "Together these used 110 vCPU-hours."]}}